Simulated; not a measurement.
{"formula": "Li2Tl2GeTe4", "space_group": "Fmm2", "property": "relaxed structure and formation energy", "method": {"name": "r²SCAN+rVV10", "program": "our DFT code", "known_error": "On compounds with a large volume per atom in our tests, it missed measured formation enthalpies by 0.06 eV per atom and volumes by 1.7% on average. Its competing phases and elements may have used any of our builds. Put on one zero, their energies agreed within 0.13 meV per atom in nine of ten, but about one magnetic run in fifty ended in another state."}, "notes": ["A learned potential took the relaxation's first steps, and DFT finished it. No distortion of lower symmetry was looked for, except any that an order of spins or orbitals brings, so the crystal may be unstable against one.", "The values with spin–orbit coupling rest on a further run, with no atom moved. All the others leave it out. In our tests on six compounds, our DFT code and VASP differed by 0.01 eV per atom on average in the coupling's effect on the formation energy.", "The hull is built from a list of measured and predicted phases of these elements, in the same method. Most of those were relaxed by a learned potential and then loosely by DFT, which in a few left the potential's cell as it was.", "Without spin–orbit coupling, which lowers free atoms of Tl, Pb, Bi and Po, the cohesive energy is too high.", "A label such as Te1 counts that element's sites, in the structure's order.", "The formation energy is relative to bcc Li, hcp Tl, diamond Ge and trigonal Te.", "Our list of phases has no other structure of this formula, so none was compared.", "Without spin–orbit coupling, a narrow gap in r²SCAN+rVV10 of a compound of Sb, Te, Hg or Tl can be too wide as well as too narrow.", "With spin–orbit coupling a gap in r²SCAN+rVV10 is usually too narrow, so it needn't be nearer the real one than the gap without."], "structure": {"cell": {"a": 12.125, "b": 11.966, "c": 7.199}, "sites": [["Li", "8d", 0.1186, 0, 0], ["Tl", "8b", 0.25, 0.25, 0.1128], ["Ge", "4a", 0, 0, 0.5897], ["Te", "8c", 0, 0.1702, 0.8169], ["Te", "8d", 0.1692, 0, 0.3675]], "relaxed_in": "r²SCAN+rVV10", "before_relaxation": {"source": "a calculated one, made by putting other elements into a structure from the Materials Project or the Crystallography Open Database and relaxing it with the learned potential PET-OMat", "space_group": "Fmm2", "cell": {"a": 12.255, "b": 12.331, "c": 7.31}, "sites": [["Li", "8d", 0.1191, 0, 0], ["Tl", "8b", 0.25, 0.25, 0.1069], ["Ge", "4a", 0, 0, 0.5856], ["Te", "8c", 0, 0.1659, 0.8131], ["Te", "8d", 0.1702, 0, 0.3653]]}}, "values": {"formation_energy_eV_per_atom": -0.537, "energy_above_hull_meV_per_atom": 21, "cohesive_energy_eV_per_atom": 2.98, "band_gap_eV": 0.75, "gap_is_direct": false, "least_direct_gap_eV": 0.79, "density_g_per_cm3": 6.39, "volume_Å3_per_atom": 29.02, "magnetic_order": "none", "formation_energy_with_spin_orbit_eV_per_atom": -0.504, "band_gap_with_spin_orbit_eV": 0.6, "least_direct_gap_with_spin_orbit_eV": 0.63, "dimensions_of_bonding": 3, "is_polar": true, "nearest_neighbours_Å": {"Ge–Te": 2.6, "Li–Te": 2.72, "Li–Tl": 3.49}, "neighbours": {"Li": "4 Te (1 at 2.72, 1 at 2.74 and 2 at 2.82 Å), 1 Li at 2.88 Å, 1 Ge at 3.29 Å and 2 Tl at 3.49 Å", "Tl": "2 Li at 3.49 Å, 6 Te (2 at 3.50, 2 at 3.61 and 2 at 3.64 Å) and 2 Tl at 3.60 Å [2 more Te at 3.83 Å]", "Ge": "4 Te (2 at 2.60 and 2 at 2.61 Å) [GeTe₄ tetrahedron, angles 102 to 113°]", "Te1": "1 Ge at 2.61 Å, 2 Li at 2.82 Å and 2 Tl at 3.50 Å", "Te2": "1 Ge at 2.60 Å, 2 Li at 2.72 and 2.74 Å and 4 Tl (2 at 3.61 and 2 at 3.64 Å)"}, "lowest_mixture_of_other_formulas": [{"formula": "Tl2GeTe3", "space_group": "Pnma", "share_of_atoms": 0.667, "formation_energy_eV_per_atom": -0.247, "structure_is_from": "the Materials Project"}, {"formula": "Li2Te", "space_group": "Fm-3m", "share_of_atoms": 0.333, "formation_energy_eV_per_atom": -1.178, "structure_is_from": "the Materials Project"}], "energy_above_that_mixture_meV_per_atom": 21}, "notes_on_the_results": {"notes": ["Through its 4 Te, Li shares edges with 1 Li, 4 Tl and 1 Ge, and corners with 2 Li (Li–Te–Li 123°), 4 Tl and 2 Ge. Through its 6 Te, Tl shares edges with 4 Li, 4 Tl and 2 Ge, and corners with 4 Li, 6 Tl (Tl–Te–Tl 120 to 149°) and 2 Ge. Through its 4 Te, Ge shares edges with 2 Li and 4 Tl, and corners with 4 Li and 4 Tl.", "No moments survive from a start with parallel spins.", "The band gap is indirect, from the zone-boundary point k = (1, 1, 0) to a point near k = (0, 0, 0.81). At their nearest, the two edges' k-points lie 0.17 Å⁻¹ apart. The least direct gap lies at a point near k = (0, 0, 0.84). Here k is in the reciprocal axes of the conventional cell.", "Spin–orbit coupling changes the gap by at most a third, and on average narrows the direct gaps by under a third of the least one, so the bands are taken not to be inverted by it."]}, "run_times": {"relaxation_and_ground_state": ["Our DFT code, r²SCAN+rVV10 single point, 2 runs (9 atoms): 7 s (45 k-points) and 14 s (32 k-points, spin-polarised) on 4 vCPUs (Intel Xeon 6975P-C).", "Our DFT code, r²SCAN+rVV10 relaxation, 3 runs (9 atoms): from 19 s (32 k-points, 8 steps) to 29 s (189 k-points, 2 steps) on 4 vCPUs, summing to 70 s.", "Our DFT code, r²SCAN+rVV10 single point with band energies, 3 runs (9 atoms, 105 k-points): from 11 s (bands at 20 k-points) to 63 s (bands at 96 k-points) on 4 vCPUs, summing to 86 s.", "Our DFT code, r²SCAN+rVV10+SOC single point with band energies, 2 runs (9 atoms, 45 k-points): 25 s (bands at 12 k-points) and 46 s (with a search for the band edges over many further k-points) on 4 vCPUs.", "Together these used 17 vCPU-minutes."]}}